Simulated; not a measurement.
{"formula": "YMnO3", "space_group": "P6_3cm", "property": "formation and cohesive energy", "units": {"formation energy": "eV per atom", "cohesive energy": "eV per atom"}, "notes": ["The measured volume is a single paper's, mostly at room temperature, and other papers' can differ from it by 1 or 2%.", "These energies are for 0 K, without zero-point motion, and without spin–orbit coupling unless their method names it.", "The starting structure is a measured one from the Crystallography Open Database, with 30 atoms in the primitive cell.", "The ground states with a U are in r²SCAN+U (U = 1.7 eV on Mn) and PBE+U (U = 3.9 eV on Mn).", "Each ground state has the lowest of a few collinear magnetic orders, which needn't be the real crystal's.", "A method without structure_from relaxed the crystal itself. Its time sums all of its runs on this crystal, with any search of magnetic orders. A method with structure_from starts from that ground state, whose runs its time leaves out, and so does one with relaxed_again_from, which then relaxes the crystal by its own method. Runs on elements and free atoms, which many crystals share, are mostly left out too. Machines differ, so like runs' times can differ severalfold. K-points are counted before symmetry."], "calculated": {"the local density approximation": [{"method": "LDA", "program": "our DFT code", "notes": ["Its PAW files were made for PBE, and in tests two programs' LDA formation energies typically differed by 0.01 eV per atom, and by 0.02 in oxides."], "values": {"formation energy": -2.905}, "volume_above_measured_percent": -5.9, "magnetic_order": "antiferromagnetic, undecided", "vCPU_hours": 6.4, "longest_run": "Our DFT code, LDA single point with band energies (30 atoms, 144 k-points, bands at 208 k-points, spin-polarised): 4.8 min on 16 vCPUs (Intel Xeon)"}], "GGAs": [{"method": "BLYP", "program": "our DFT code", "values": {"formation energy": -2.835}, "volume_above_measured_percent": 4.2, "magnetic_order": "antiferromagnetic", "vCPU_hours": 7.9, "longest_run": "Our DFT code, BLYP single point with band energies (60 atoms, 72 k-points, bands at 53 k-points, spin-polarised): 3.2 min on 16 vCPUs (AMD EPYC)"}, {"method": "PBE", "program": "VASP 6.6.1", "values": {"formation energy": -2.667}, "volume_above_measured_percent": 1.2, "magnetic_order": "antiferromagnetic, undecided"}, {"method": "PBE", "program": "our DFT code", "values": {"formation energy": -2.664}, "volume_above_measured_percent": 1.1, "magnetic_order": "antiferromagnetic, undecided", "vCPU_hours": 5.6, "longest_run": "Our DFT code, PBE single point with band energies (30 atoms, 144 k-points, bands at 210 k-points, spin-polarised): 2.9 min on 16 vCPUs (AMD EPYC)"}, {"method": "PBEsol", "program": "our DFT code", "values": {"formation energy": -2.703}, "volume_above_measured_percent": -2.7, "magnetic_order": "antiferromagnetic, undecided", "vCPU_hours": 6.7, "longest_run": "Our DFT code, PBEsol single point with band energies (30 atoms, 144 k-points, bands at 210 k-points, spin-polarised): 3.3 min on 16 vCPUs (Intel Xeon)"}, {"method": "PBEsol", "program": "VASP 6.6.1", "values": {"formation energy": -2.709}, "volume_above_measured_percent": -2.7, "magnetic_order": "ferrimagnetic, undecided"}, {"method": "revPBE", "program": "our DFT code", "values": {"formation energy": -2.539}, "volume_above_measured_percent": 3.3, "magnetic_order": "ferrimagnetic, undecided", "vCPU_hours": 5.1, "longest_run": "Our DFT code, revPBE single point (30 atoms, 144 k-points, spin-polarised): 2.4 min on 16 vCPUs (Intel Xeon)"}, {"method": "RPBE", "program": "our DFT code", "values": {"formation energy": -2.535}, "volume_above_measured_percent": 4.1, "magnetic_order": "ferrimagnetic, undecided", "vCPU_hours": 5.9, "longest_run": "Our DFT code, RPBE single point (60 atoms, 72 k-points, spin-polarised): 2.6 min on 16 vCPUs (AMD EPYC)"}], "GGAs with dispersion forces": [{"method": "BEEF-vdW", "program": "VASP 6.6.1", "values": {"formation energy": -2.748}, "volume_above_measured_percent": 2.9, "magnetic_order": "ferrimagnetic, undecided"}, {"method": "optB86b-vdW", "program": "VASP 6.6.1", "values": {"formation energy": -2.856}, "volume_above_measured_percent": -0.7, "magnetic_order": "ferrimagnetic, undecided"}, {"method": "PBE+D3", "program": "our DFT code", "values": {"formation energy": -2.727}, "volume_above_measured_percent": -0.7, "magnetic_order": "antiferromagnetic, undecided", "vCPU_hours": 6.0, "longest_run": "Our DFT code, PBE+D3 single point with band energies (30 atoms, 144 k-points, bands at 210 k-points, spin-polarised): 3.9 min on 16 vCPUs (Intel Xeon)"}, {"method": "rev-vdW-DF2", "program": "VASP 6.6.1", "values": {"formation energy": -2.844}, "volume_above_measured_percent": -0.7, "magnetic_order": "ferrimagnetic, undecided"}, {"method": "revPBE+D3", "program": "our DFT code", "values": {"formation energy": -2.65}, "volume_above_measured_percent": -0.2, "magnetic_order": "antiferromagnetic, undecided", "vCPU_hours": 6.3, "longest_run": "Our DFT code, revPBE+D3 single point with band energies (30 atoms, 144 k-points, bands at 210 k-points, spin-polarised): 4.9 min on 16 vCPUs (Intel Xeon)"}, {"method": "rVV10", "program": "VASP 6.6.1", "values": {"formation energy": -2.875}, "volume_above_measured_percent": 2.0, "magnetic_order": "antiferromagnetic, undecided"}, {"method": "vdW-DF2", "program": "VASP 6.6.1", "values": {"formation energy": -3.042}, "volume_above_measured_percent": 6.0, "magnetic_order": "antiferromagnetic, undecided"}, {"method": "vdW-DF3-opt2", "program": "VASP 6.6.1", "values": {"formation energy": -2.875}, "volume_above_measured_percent": -1.1, "magnetic_order": "antiferromagnetic, undecided", "notes_on_the_results": {"notes": ["Its formation energy is from hcp Y (space group P6_3/mmc), antiferromagnetic fcc Mn (space group Fm-3m, not its usual form) and O₂ molecules."]}}], "meta-GGAs": [{"method": "LAK", "program": "VASP 6.6.1", "values": {"formation energy": -3.066}, "volume_above_measured_percent": 2.6, "magnetic_order": "ferrimagnetic, undecided", "notes_on_the_results": {"notes": ["Its formation energy is from hcp Y (space group P6_3/mmc, ferromagnetic in LAK, unlike the real metal), antiferromagnetic δ-Mn (space group Im-3m, not its usual form) and O₂ molecules."]}}, {"method": "MS2", "program": "VASP 6.6.1", "values": {"formation energy": -2.858}, "volume_above_measured_percent": -0.9, "magnetic_order": "antiferromagnetic, undecided", "notes_on_the_results": {"notes": ["Its formation energy is from hcp Y (space group P6_3/mmc, ferromagnetic in MS2, unlike the real metal), antiferromagnetic distorted δ-Mn (space group I4/mmm, not its usual form) and O₂ molecules."]}}, {"method": "revTPSS", "program": "VASP 6.6.1", "notes": ["In our tests this functional took one or more elements, which it isn't run on, to energies that seem too low by over 0.1 eV per atom. A compound could do the same."], "values": {"formation energy": -2.711}, "volume_above_measured_percent": -0.1, "magnetic_order": "ferrimagnetic, undecided"}, {"method": "r²SCAN", "program": "our DFT code", "values": {"formation energy": -3.035, "cohesive energy": 6.21}, "volume_above_measured_percent": -0.5, "magnetic_order": "ferrimagnetic, undecided", "vCPU_hours": 5.1, "longest_run": "Our DFT code, r²SCAN single point (60 atoms, 72 k-points, spin-polarised): 9.3 min on 4 vCPUs (Intel Xeon Platinum 8124M)", "notes_on_the_results": {"notes": ["Its formation energy is from hcp Y (space group P6_3/mmc, ferromagnetic in r²SCAN, unlike the real metal; the moments lower it by about 40 meV per atom), antiferromagnetic δ-Mn (space group Im-3m, lower in r²SCAN than its usual form) and O₂ molecules."]}}, {"method": "r²SCAN", "program": "VASP 6.6.1", "values": {"formation energy": -3.042, "cohesive energy": 6.2}, "volume_above_measured_percent": -0.3, "magnetic_order": "ferrimagnetic, undecided", "notes_on_the_results": {"notes": ["Its formation energy is from hcp Y (space group P6_3/mmc, ferromagnetic in r²SCAN, unlike the real metal; the moments lower it by about 40 meV per atom), antiferromagnetic δ-Mn (space group Im-3m, lower in r²SCAN than its usual form) and O₂ molecules."]}}, {"method": "r²SCAN", "program": "ABINIT 10.8.3", "notes": ["With this program's PAW files, the formation energies of some oxides, nitrides and fluorides lay 0.04 to 0.07 eV per atom from another program's in tests."], "values": {"formation energy": -3.029}, "volume_above_measured_percent": -0.3, "magnetic_order": "ferrimagnetic, undecided", "notes_on_the_results": {"notes": ["Its formation energy is from hcp Y (space group P6_3/mmc, ferromagnetic in r²SCAN, unlike the real metal; the moments lower it by about 40 meV per atom), antiferromagnetic δ-Mn (space group Im-3m, lower in r²SCAN than its usual form) and O₂ molecules."]}}, {"method": "r²SCAN+D3", "program": "our DFT code", "values": {"formation energy": -3.071}, "volume_above_measured_percent": -1.2, "magnetic_order": "ferrimagnetic, undecided", "vCPU_hours": 7.2, "longest_run": "Our DFT code, r²SCAN+D3 single point (60 atoms, 72 k-points, spin-polarised): 2.2 min on 16 vCPUs (Intel Xeon)", "notes_on_the_results": {"notes": ["Its formation energy is from hcp Y (space group P6_3/mmc, ferromagnetic in r²SCAN+D3, unlike the real metal; the moments lower it by about 40 meV per atom), antiferromagnetic δ-Mn (space group Im-3m, not its usual form) and O₂ molecules."]}}, {"method": "r²SCAN+D4", "program": "our DFT code", "values": {"formation energy": -3.082}, "volume_above_measured_percent": -1.1, "magnetic_order": "ferrimagnetic, undecided", "vCPU_hours": 5.7, "longest_run": "Our DFT code, r²SCAN+D4 single point (60 atoms, 54 k-points, spin-polarised, light settings): 2.7 min on 16 vCPUs (Intel Xeon)", "notes_on_the_results": {"notes": ["Its formation energy is from hcp Y (space group P6_3/mmc, ferromagnetic in r²SCAN+D4, unlike the real metal; the moments lower it by about 40 meV per atom), antiferromagnetic δ-Mn (space group Im-3m, not its usual form) and O₂ molecules."]}}, {"method": "r²SCAN+rVV10", "program": "our DFT code", "values": {"formation energy": -3.087, "cohesive energy": 6.36}, "volume_above_measured_percent": -1.3, "magnetic_order": "ferrimagnetic, undecided", "vCPU_hours": 6.3, "longest_run": "Our DFT code, r²SCAN+rVV10 single point with band energies (30 atoms, 144 k-points, bands at 107 k-points, spin-polarised): 2.3 min on 16 vCPUs (Intel Xeon)", "notes_on_the_results": {"notes": ["Its formation energy is from hcp Y (space group P6_3/mmc, ferromagnetic in r²SCAN+rVV10, unlike the real metal; the moments lower it by about 40 meV per atom), antiferromagnetic δ-Mn (space group Im-3m, lower in r²SCAN+rVV10 than its usual form) and O₂ molecules."]}}, {"method": "SCAN", "program": "VASP 6.6.1", "values": {"formation energy": -3.065}, "volume_above_measured_percent": -1.1, "magnetic_order": "ferrimagnetic, undecided", "notes_on_the_results": {"notes": ["Its formation energy is from hcp Y (space group P6_3/mmc, ferromagnetic in SCAN, unlike the real metal), antiferromagnetic δ-Mn (space group Im-3m, not its usual form) and O₂ molecules."]}}], "functionals with a Hubbard U": [{"method": "PBE+U", "program": "our DFT code", "is_fitted_to_such_measurements": true, "notes": ["The reference energies of O₂, F₂, Cl₂ and each metal with a U, and most values of U, were fitted to measured formation enthalpies, which may have included this crystal's."], "values": {"formation energy": -2.971}, "volume_above_measured_percent": 3.8, "magnetic_order": "ferromagnetic, undecided", "vCPU_hours": 13, "longest_run": "Our DFT code, PBE+U single point with band energies (30 atoms, 384 k-points, bands at 190 k-points, spin-polarised): 9.2 min on 16 vCPUs (Intel Xeon)"}, {"method": "r²SCAN+U", "program": "our DFT code", "is_fitted_to_such_measurements": true, "notes": ["The reference energies of O₂, F₂, Cl₂ and each metal with a U, and most values of U, were fitted to measured formation enthalpies, which may have included this crystal's."], "values": {"formation energy": -3.047}, "volume_above_measured_percent": 0.3, "magnetic_order": "ferrimagnetic, undecided", "vCPU_hours": 8.2, "longest_run": "Our DFT code, r²SCAN+U single point (30 atoms, 320 k-points, spin-polarised): 3.9 min on 16 vCPUs (AMD EPYC)", "notes_on_the_results": {"notes": ["Its formation energy is from hcp Y (space group P6_3/mmc, ferromagnetic in r²SCAN, unlike the real metal; the moments lower it by about 40 meV per atom), Mn's fitted energy and O₂'s fitted energy."]}}], "hybrid functionals": [{"method": "B3LYP", "program": "our DFT code", "values": {"formation energy": -3.075}, "volume_above_measured_percent": 1.9, "magnetic_order": "ferrimagnetic, undecided", "vCPU_hours": 20, "longest_run": "Our DFT code, r²SCAN single point (60 atoms, 72 k-points, spin-polarised): 9.3 min on 4 vCPUs (Intel Xeon Platinum 8124M)", "notes_on_the_results": {"notes": ["Its formation energy is from hcp Y (space group P6_3/mmc, antiferromagnetic in the lowest state that our search found in B3LYP, unlike the real metal), antiferromagnetic δ-Mn (space group Im-3m, not its usual form) and O₂ molecules."]}}, {"method": "HSE06", "program": "our DFT code", "values": {"formation energy": -2.871}, "volume_above_measured_percent": -0.6, "magnetic_order": "ferrimagnetic, undecided", "vCPU_hours": 18, "longest_run": "Our DFT code, r²SCAN single point (60 atoms, 72 k-points, spin-polarised): 9.3 min on 4 vCPUs (Intel Xeon Platinum 8124M)", "notes_on_the_results": {"notes": ["Its formation energy is from hcp Y (space group P6_3/mmc, ferromagnetic in the lowest state that our search found in HSE06, unlike the real metal; the moments lower it by about 50 meV per atom), antiferromagnetic δ-Mn (space group Im-3m, not its usual form) and O₂ molecules."]}}, {"method": "HSEsol", "program": "our DFT code", "values": {"formation energy": -2.97}, "volume_above_measured_percent": -3.1, "magnetic_order": "ferrimagnetic, undecided", "vCPU_hours": 23, "longest_run": "Our DFT code, HSEsol relaxation (30 atoms, 32 k-points, spin-polarised, 5 steps): 10 min on 32 vCPUs (AMD EPYC)", "notes_on_the_results": {"notes": ["Its formation energy is from hcp Y (space group P6_3/mmc, ferromagnetic in the lowest state that our search found in HSEsol, unlike the real metal), antiferromagnetic δ-Mn (space group Im-3m, not its usual form) and O₂ molecules."]}}, {"method": "PBE0", "program": "our DFT code", "values": {"formation energy": -2.888}, "volume_above_measured_percent": -0.7, "magnetic_order": "ferrimagnetic, undecided", "vCPU_hours": 17, "longest_run": "Our DFT code, r²SCAN single point (60 atoms, 72 k-points, spin-polarised): 9.3 min on 4 vCPUs (Intel Xeon Platinum 8124M)", "notes_on_the_results": {"notes": ["Its formation energy is from hcp Y (space group P6_3/mmc, ferromagnetic in the lowest state that our search found in PBE0, unlike the real metal), antiferromagnetic δ-Mn (space group Im-3m, not its usual form) and O₂ molecules."]}}, {"method": "r²SCAN0", "program": "our DFT code", "values": {"formation energy": -3.054}, "volume_above_measured_percent": -1.5, "magnetic_order": "ferrimagnetic, undecided", "vCPU_hours": 17, "longest_run": "Our DFT code, r²SCAN single point (60 atoms, 72 k-points, spin-polarised): 9.3 min on 4 vCPUs (Intel Xeon Platinum 8124M)", "notes_on_the_results": {"notes": ["Its formation energy is from hcp Y (space group P6_3/mmc, antiferromagnetic in the lowest state that our search found in r²SCAN0, unlike the real metal), antiferromagnetic δ-Mn (space group Im-3m, not its usual form) and O₂ molecules."]}}, {"method": "r²SCANh", "program": "our DFT code", "values": {"formation energy": -3.053}, "volume_above_measured_percent": -0.8, "magnetic_order": "ferrimagnetic, undecided", "vCPU_hours": 14, "longest_run": "Our DFT code, r²SCAN single point (60 atoms, 72 k-points, spin-polarised): 9.3 min on 4 vCPUs (Intel Xeon Platinum 8124M)", "notes_on_the_results": {"notes": ["Its formation energy is from hcp Y (space group P6_3/mmc, ferromagnetic in the lowest state that our search found in r²SCANh, unlike the real metal; the moments lower it by about 75 meV per atom), antiferromagnetic δ-Mn (space group Im-3m, not its usual form) and O₂ molecules."]}}]}, "without_a_value": [{"methods": ["AM05 in VASP"], "why": "Our set-up doesn't run it."}, {"methods": ["optB88-vdW in VASP"], "why": "Our set-up doesn't run it."}, {"methods": ["vdW-DF-cx in VASP"], "why": "It gave no result. The electrons did not reach self-consistency."}, {"methods": ["r²SCAN-L in VASP"], "why": "Our set-up doesn't run it."}, {"methods": ["OFR2 in VASP"], "why": "Our set-up doesn't run it."}], "notes_on_the_results": {"notes_on_several_methods": [{"methods": ["BLYP", "PBE", "PBEsol", "revPBE", "RPBE", "BEEF-vdW"], "note": "Its formation energy is from hcp Y (space group P6_3/mmc), α-Mn (space group I-43m, taken as ferrimagnetic, unlike the real metal) and O₂ molecules."}, {"methods": ["PBEsol in VASP 6.6.1", "revPBE", "RPBE", "BEEF-vdW", "optB86b-vdW", "rev-vdW-DF2", "LAK", "revTPSS", "r²SCAN", "r²SCAN+D3", "r²SCAN+D4", "r²SCAN+rVV10", "SCAN", "r²SCAN+U", "B3LYP", "HSE06", "HSEsol", "PBE0", "r²SCAN0", "r²SCANh"], "note": "Its ground state is ferrimagnetic by opposed spins, unequal in size or number, on sites that are all alike in the starting structure."}, {"methods": ["optB86b-vdW", "PBE+D3", "rev-vdW-DF2", "revPBE+D3", "rVV10", "vdW-DF2", "revTPSS"], "note": "Its formation energy is from hcp Y (space group P6_3/mmc), antiferromagnetic γ-Mn (space group I4/mmm, not its usual form) and O₂ molecules."}]}}